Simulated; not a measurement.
{"formula": "Mg2Ag", "space_group": "I4/mmm", "property": "relaxed structure and formation energy", "method": {"name": "r²SCAN", "program": "dft", "known_error": "On alloys and other crystals with few anions or none in our tests, it missed measured formation enthalpies by 0.05 eV per atom and volumes by 1.5% on average. Its competing phases and elements may have used any of our builds. Put on one zero, their energies agreed within 0.13 meV per atom in nine of ten, but about one magnetic run in fifty ended in another state."}, "notes": ["A learned potential took the relaxation's first steps, and DFT finished it. No distortion of lower symmetry was looked for, except any that an order of spins or orbitals brings, so the crystal may be unstable against one.", "The hull is built from a list of measured and predicted phases of these elements, in the same method. Most of those were relaxed by a learned potential and then loosely by DFT, which in a few left the potential's cell as it was.", "In our tests the cohesive energies of 22 transition metals missed by 0.4 eV per atom on average, and a compound carries its elements' errors in proportion.", "The states at the Fermi level are averaged over about 0.1 eV.", "The formation energy is relative to hcp Mg and fcc Ag."], "values": {"formation_energy_eV_per_atom": -0.149, "energy_above_hull_meV_per_atom": 11, "cohesive_energy_eV_per_atom": 2.25, "band_gap_eV": 0.0, "states_at_fermi_level_per_eV_per_atom": 0.25, "unenhanced_sommerfeld_coefficient_mJ_per_K2_per_mol_of_atoms": 0.6, "density_g_per_cm3": 4.48, "volume_Å3_per_atom": 19.34, "magnetic_order": "none", "dimensions_of_bonding": 3, "is_polar": false, "nearest_neighbours_Å": {"Mg–Ag": 2.85}, "neighbours": {"Mg": "4 Ag at 2.85 Å and 9 Mg (4 at 3.10, 1 at 3.11 and 4 at 3.38 Å)", "Ag": "8 Mg at 2.85 Å [cube]"}, "shortest_distances_of_other_pairs_Å": {"Ag–Ag": 3.38}, "lowest_mixture_of_other_formulas": [{"formula": "Mg54Ag17", "space_group": "Immm", "share_of_atoms": 0.64, "formation_energy_eV_per_atom": -0.126, "structure_is_from": "the Materials Project"}, {"formula": "MgAg", "space_group": "Pm-3m", "share_of_atoms": 0.36, "formation_energy_eV_per_atom": -0.211, "structure_is_from": "the Materials Project"}], "energy_above_that_mixture_meV_per_atom": 7}, "structure": {"cell": {"a": 3.376, "c": 10.181}, "sites": [["Mg", "4e", 0, 0, 0.3474], ["Ag", "2a", 0, 0, 0]], "relaxed_in": "r²SCAN", "before_relaxation": {"source": "a calculated one from the Materials Project", "space_group": "Cmcm", "cell": {"a": 10.143, "b": 4.869, "c": 4.837}, "sites": [["Mg", "8g", 0.1544, 0.2275, 0.25], ["Ag", "4c", 0, 0.7211, 0.25]]}}, "notes_on_the_results": {"notes": ["The crystal's relaxation began in space group Cmcm with 6 atoms in the primitive cell, and ended within 0.03 Å of the higher symmetry of space group I4/mmm.", "The crystal lies 11 meV per atom above another structure of this formula, one from Alexandria in space group Fd-3m. That structure has a formation energy of −0.160 eV per atom and 19.8 Å³ per atom, and is listed with 24 atoms in its primitive cell. On its own mesh of k-points, that structure's gap is zero in r²SCAN.", "No lower state came from starting with parallel spins."]}, "run_times": {"relaxation_and_ground_state": ["The learned potential PET-MAD, first guess at the structure, which DFT may not use (6 atoms): 13 s on 4 vCPUs (Intel Xeon).", "r²SCAN single point, 8 runs: from 3 s (3 atoms, 576 k-points, light settings) to 12 s (6 atoms, 288 k-points, spin-polarised, light settings) on 4 vCPUs (Intel Xeon), summing to 55 s.", "r²SCAN relaxation, 3 runs: from 11 s (3 atoms, 800 k-points, 6 steps) to 22 s (6 atoms, 320 k-points, 4 steps) on 4 vCPUs (Intel Xeon), summing to 53 s.", "r²SCAN relaxation, 2 runs: 9 s (3 atoms, 4,000 k-points, 6 steps) and 20 s (6 atoms, 864 k-points, 10 steps) on 16 vCPUs (Intel Xeon).", "r²SCAN single point with band energies (3 atoms, 800 k-points, bands at 348 k-points): 10 s on 4 vCPUs (Intel Xeon).", "Together these used 16 vCPU-minutes."]}}